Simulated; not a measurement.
{"material": "PbTiO₃/SrSnO₃ on SrSnO₃(001)", "family": "junctions of perovskite oxides", "design": {"substrate": "SrSnO3", "face": "001", "first": "PbTiO3", "second": "SrSnO3"}, "junction": "PbTiO₃/SrSnO₃ on SrSnO₃(001)", "structure": "perovskite", "substrate": "SrSnO₃", "face": "(001)", "method": {"program": "dft", "version": "0.2.0 for most permittivities and relaxations of superlattices", "settings": "PAW at 520 eV. Each layer is relaxed in r²SCAN as a strained bulk crystal. Its band edges are those of a dielectric-dependent hybrid, which is PBE0 with its share of exact exchange set once to the inverse of the layer's electronic permittivity in r²SCAN. r²SCAN adds the shifts from a finer k-mesh and from spin–orbit coupling. The potentials at the atoms of an r²SCAN superlattice line up the two layers, whose middles are held while the interfaces relax, and the barriers are the mean of its two interfaces'."}, "check_against_measurements": {"summary": "The barrier for holes was compared with five measured junctions (Schafranek et al., 2011; Treske et al., 2015; Baniecki et al., 2017; Kim et al., 2019; Hoffmann et al., 2026), which are too few for a verdict. Two of the five are photoemission values that their authors think 0.3 and 0.4 eV too small, and two more junctions were left out since laboratories disagree. Its mean error was 0.58 eV in a value, more than the measured values' mean size of 0.34 eV, and 0.43 eV in a change between two junctions, which beats predicting no change (0.73 eV) only through one of the five. Two barriers calculated as 1.1 eV were measured as 0.16 and 0.30 eV, and one calculated as −0.54 eV as 0.15 eV. HSE06, which hadn't been chosen beforehand, did better on the same five, with 0.37 eV in a value and 0.16 eV in a change. The barrier for electrons did worse than predicting no change, with a mean error of 1.2 eV on six junctions, whose values were derived from valence offsets and gaps, or from tunnelling fits that their authors call underestimates (Kim et al., 2017 and 2019; Cho et al., 2021). Alloys and the gaps are unchecked.", "properties": {"barrier for holes": {"bar": "missed, with too few cases, an error in a change of 0.43 eV, against a bar of 0.35 and 0.73 for predicting no change, and an error in a value of 0.58 eV, against a bar of 0.17", "least_change_taken_as_resolved": "0.75 eV"}}, "failed": {"barrier for electrons": "an error in a change of 0.83 eV, against a bar of 0.13 and 0.27 for predicting no change"}}, "warnings": "An alloy is one small ordered cell, the interfaces are undoped, and the atoms don't vibrate. Whether a layer could be grown, or would relax its strain, separate or take another structure, is untested. Each bulk layer keeps a centre of inversion, so a ferroelectric is calculated unpolarised. The superlattice's free planes can polarise. In five junctions with a titanate, barring their moves in the plane changed the r²SCAN line-up by up to 0.05 eV. Relaxed in the DFT code's r²SCAN, eleven alloys' lattice constants lay from 0.1% below to 0.8% above the interpolated ones, so an alloy's strains can be out by that much. Two B cations in equal amounts are in rock-salt order, whose gap may be far from a random alloy's. The layers share an AO plane at one interface and a BO₂ plane at the other, and the barriers are the mean of the two. Those planes leave no charge even where the cations' valences differ, so any electron gas is left out.", "definitions": "The barrier for electrons is the second layer's conduction edge less the first's, and that for holes is the first's valence edge less the second's. Of the four methods, the last is the result, and the only one that the check against measurements speaks of. The substrate only sets the lattice in the plane. Strain is positive under tension, against a lattice that in an alloy is interpolated linearly between calculated ones.", "barriers_from_the_first_layer_into_the_second_eV": {"r²SCAN": {"electrons": 0.093, "holes": 0.859}, "HSE06": {"electrons": -0.238, "holes": 1.277}, "dielectric-dependent hybrid": {"electrons": 0.138, "holes": 1.822}, "that hybrid with spin–orbit coupling": {"electrons": 0.177, "holes": 1.813}}, "calculated_alignment": "straddling (type I)", "layers": [{"material": "PbTiO₃", "is_an_ordered_model_of_an_alloy": false, "strains_along_the_cell_vectors_in_the_plane_percent": [2.86, 2.86], "principal_strains_in_the_plane_percent": [2.86, 2.86], "strain_along_the_growth_percent": -2.25, "mean_bonds_A": {"Ti–O": 1.996}, "mean_B_O_B_angles_degrees": {"in the plane": 172.1, "across the plane": 169.8}, "electronic_permittivity_r2scan": 7.65, "share_of_exact_exchange": 0.131, "orbitals_of_the_edges_r2scan": {"valence": {"O 2p": 0.744, "Pb 6s": 0.255}, "conduction": {"O 2p": 0.007, "Ti 3d": 0.992}}, "gap_eV": {"r²SCAN": 1.679, "HSE06": 2.503, "dielectric-dependent hybrid": 2.317, "that hybrid with spin–orbit coupling": 2.291}, "structure_before_relaxing_A": {"symbols": ["O", "O", "O", "O", "O", "O", "O", "O", "O", "O", "O", "O", "Ti", "Ti", "Ti", "Ti", "Pb", "Pb", "Pb", "Pb"], "cell": [[5.723, 0.0, 0.0], [0.0, 5.723, 0.0], [0.0, 0.0, 7.737089]], "positions": [[1.287675, 1.573825, -0.193419], [4.149175, 1.287675, 0.193419], [1.573825, 4.435325, -0.193419], [4.435325, 4.149175, 0.193419], [0.286161, 0.0, 1.934272], [2.575339, 2.8615, 1.934272], [1.287675, 1.573825, 4.061964], [4.149175, 1.287675, 3.675125], [1.573825, 4.435325, 4.061964], [4.435325, 4.149175, 3.675125], [-0.286161, 0.0, 5.802816], [3.147661, 2.8615, 5.802816], [0.0, 0.0, 0.0], [2.8615, 2.8615, 0.0], [0.0, 0.0, 3.868544], [2.8615, 2.8615, 3.868544], [2.8615, 0.0, 1.934272], [0.0, 2.8615, 1.934272], [2.8615, 0.0, 5.802816], [0.0, 2.8615, 5.802816]]}, "structure_after_relaxing_A": {"symbols": ["O", "O", "O", "O", "O", "O", "O", "O", "O", "O", "O", "O", "Ti", "Ti", "Ti", "Ti", "Pb", "Pb", "Pb", "Pb"], "cell": [[5.723, 0.0, 0.0], [0.0, 5.723, 0.0], [0.0, 0.0, 7.691997]], "positions": [[1.430482, 1.431003, 7.551487], [4.291982, 1.430497, 0.14051], [1.431018, 4.292503, 7.551487], [4.292518, 4.291997, 0.14051], [0.171567, 7.2e-05, 1.922999], [2.689933, 2.861572, 1.922999], [1.430482, 1.431003, 3.986508], [4.291982, 1.430497, 3.705489], [1.431018, 4.292503, 3.986508], [4.292518, 4.291997, 3.705489], [5.551433, -7.2e-05, 5.768998], [3.033067, 2.861428, 5.768998], [0.0, 0.0, -0.0], [2.8615, 2.8615, -0.0], [0.0, 0.0, 3.845999], [2.8615, 2.8615, 3.845999], [2.908386, -0.000227, 1.922999], [-0.046886, 2.861273, 1.922999], [2.814614, 0.000227, 5.768998], [0.046886, 2.861727, 5.768998]]}}, {"material": "SrSnO₃", "is_an_ordered_model_of_an_alloy": false, "strains_along_the_cell_vectors_in_the_plane_percent": [0.0, 0.0], "principal_strains_in_the_plane_percent": [0.0, 0.0], "strain_along_the_growth_percent": -0.06, "mean_bonds_A": {"Sn–O": 2.06}, "mean_B_O_B_angles_degrees": {"in the plane": 158.3, "across the plane": 158.1}, "electronic_permittivity_r2scan": 3.98, "share_of_exact_exchange": 0.251, "orbitals_of_the_edges_r2scan": {"valence": {"O 2p": 0.992, "Sr 4p": 0.006}, "conduction": {"O 2s": 0.236, "O 2p": 0.208, "Sn 5s": 0.456, "Sr 4s": 0.007, "Sr 5s": 0.092}}, "gap_eV": {"r²SCAN": 2.631, "HSE06": 3.542, "dielectric-dependent hybrid": 4.276, "that hybrid with spin–orbit coupling": 4.281}, "structure_before_relaxing_A": {"symbols": ["O", "O", "O", "O", "O", "O", "O", "O", "O", "O", "O", "O", "Sn", "Sn", "Sn", "Sn", "Sr", "Sr", "Sr", "Sr"], "cell": [[5.723, 0.0, 0.0], [0.0, 5.723, 0.0], [0.0, 0.0, 8.094]], "positions": [[1.287675, 1.573825, -0.202339], [4.149175, 1.287675, 0.202339], [1.573825, 4.435325, -0.202339], [4.435325, 4.149175, 0.202339], [0.286166, 0.0, 2.0235], [2.575334, 2.8615, 2.0235], [1.287675, 1.573825, 4.249339], [4.149175, 1.287675, 3.844661], [1.573825, 4.435325, 4.249339], [4.435325, 4.149175, 3.844661], [-0.286166, 0.0, 6.0705], [3.147666, 2.8615, 6.0705], [0.0, 0.0, 0.0], [2.8615, 2.8615, 0.0], [0.0, 0.0, 4.047], [2.8615, 2.8615, 4.047], [2.8615, 0.0, 2.0235], [0.0, 2.8615, 2.0235], [2.8615, 0.0, 6.0705], [0.0, 2.8615, 6.0705]]}, "structure_after_relaxing_A": {"symbols": ["O", "O", "O", "O", "O", "O", "O", "O", "O", "O", "O", "O", "Sn", "Sn", "Sn", "Sn", "Sr", "Sr", "Sr", "Sr"], "cell": [[5.723, 0.0, 0.0], [0.0, 5.723, 0.0], [0.0, 0.0, 8.089537]], "positions": [[1.243903, 1.615774, 7.803698], [4.105403, 1.245726, 0.285839], [1.617597, 4.477274, 7.803698], [4.479097, 4.107226, 0.285839], [0.38416, 0.076092, 2.022384], [2.47734, 2.937592, 2.022384], [1.243903, 1.615774, 4.330608], [4.105403, 1.245726, 3.758929], [1.617597, 4.477274, 4.330608], [4.479097, 4.107226, 3.758929], [5.33884, -0.076092, 6.067153], [3.24566, 2.785408, 6.067153], [0.0, 0.0, -0.0], [2.8615, 2.8615, -0.0], [-0.0, 0.0, 4.044769], [2.8615, 2.8615, 4.044769], [2.892675, -0.151391, 2.022384], [-0.031175, 2.710109, 2.022384], [2.830325, 0.151391, 6.067153], [0.031175, 3.012891, 6.067153]]}}], "superlattice": {"thicknesses_A": {"PbTiO₃": 21.2, "SrSnO₃": 26.3}, "atoms_held": [1, 3, 6, 8, 11, 14, 17, 20, 23, 26, 29, 31, 34, 36, 39, 42, 45, 48, 51, 53, 56, 59, 63, 66, 70, 73, 76, 79, 82, 85, 89, 92, 95, 98, 102, 105, 108, 111, 115, 118], "structure_before_relaxing_A": {"symbols": ["O", "O", "O", "O", "O", "O", "O", "O", "O", "O", "O", "O", "O", "O", "O", "O", "O", "O", "O", "O", "O", "O", "O", "O", "O", "O", "O", "O", "O", "O", "O", "O", "O", "Ti", "Ti", "Ti", "Ti", "Ti", "Ti", "Ti", "Ti", "Ti", "Ti", "Ti", "Pb", "Pb", "Pb", "Pb", "Pb", "Pb", "Pb", "Pb", "Pb", "Pb", "Pb", "O", "O", "O", "O", "O", "O", "O", "O", "O", "O", "O", "O", "O", "O", "O", "O", "O", "O", "O", "O", "O", "O", "O", "O", "O", "O", "O", "O", "O", "O", "O", "O", "O", "O", "O", "O", "O", "O", "O", "Sn", "Sn", "Sn", "Sn", "Sn", "Sn", "Sn", "Sn", "Sn", "Sn", "Sn", "Sn", "Sn", "Sr", "Sr", "Sr", "Sr", "Sr", "Sr", "Sr", "Sr", "Sr", "Sr", "Sr", "Sr", "Sr"], "cell": [[5.723, 0.0, 0.0], [0.0, 5.723, 0.0], [0.0, 0.0, 47.443987]], "positions": [[1.430482, 1.431003, 47.303477], [1.430482, 1.431003, 7.551487], [1.430482, 1.431003, 15.243484], [4.291982, 1.430497, 7.832507], [4.291982, 1.430497, 15.524504], [1.431018, 4.292503, 47.303477], [1.431018, 4.292503, 7.551487], [1.431018, 4.292503, 15.243484], [4.292518, 4.291997, 7.832507], [4.292518, 4.291997, 15.524504], [0.171567, 7.2e-05, 1.922999], [0.171567, 7.2e-05, 9.614996], [0.171567, 7.2e-05, 17.306993], [2.689933, 2.861572, 1.922999], [2.689933, 2.861572, 9.614996], [2.689933, 2.861572, 17.306993], [1.430482, 1.431003, 3.986508], [1.430482, 1.431003, 11.678505], [1.430482, 1.431003, 19.370502], [4.291982, 1.430497, 3.705489], [4.291982, 1.430497, 11.397486], [4.291982, 1.430497, 19.089483], [1.431018, 4.292503, 3.986508], [1.431018, 4.292503, 11.678505], [1.431018, 4.292503, 19.370502], [4.292518, 4.291997, 3.705489], [4.292518, 4.291997, 11.397486], [4.292518, 4.291997, 19.089483], [5.551433, 5.722928, 5.768998], [5.551433, 5.722928, 13.460995], [3.033067, 2.861428, 5.768998], [3.033067, 2.861428, 13.460995], [3.033067, 2.861428, 21.152992], [-0.0, 0.0, -0.0], [-0.0, 0.0, 7.691997], [-0.0, 0.0, 15.383994], [2.8615, 2.8615, 7.691997], [2.8615, 2.8615, 15.383994], [-0.0, 0.0, 3.845999], [-0.0, 0.0, 11.537996], [-0.0, 0.0, 19.229993], [2.8615, 2.8615, 3.845999], [2.8615, 2.8615, 11.537996], [2.8615, 2.8615, 19.229993], [2.908386, 5.722773, 1.922999], [2.908386, 5.722773, 9.614996], [2.908386, 5.722773, 17.306993], [5.676114, 2.861273, 1.922999], [5.676114, 2.861273, 9.614996], [5.676114, 2.861273, 17.306993], [2.814614, 0.000227, 5.768998], [2.814614, 0.000227, 13.460995], [0.046886, 2.861727, 5.768998], [0.046886, 2.861727, 13.460995], [0.046886, 2.861727, 21.152992], [1.243903, 1.615774, 22.889537], [1.243903, 1.615774, 30.979074], [1.243903, 1.615774, 39.068611], [4.105403, 1.245726, 23.461215], [4.105403, 1.245726, 31.550752], [4.105403, 1.245726, 39.640289], [4.105403, 1.245726, 0.285839], [1.617597, 4.477274, 22.889537], [1.617597, 4.477274, 30.979074], [1.617597, 4.477274, 39.068611], [4.479097, 4.107226, 23.461215], [4.479097, 4.107226, 31.550752], [4.479097, 4.107226, 39.640289], [4.479097, 4.107226, 0.285839], [0.38416, 0.076092, 25.19776], [0.38416, 0.076092, 33.287297], [0.38416, 0.076092, 41.376834], [2.47734, 2.937592, 25.19776], [2.47734, 2.937592, 33.287297], [2.47734, 2.937592, 41.376834], [1.243903, 1.615774, 27.505984], [1.243903, 1.615774, 35.595521], [1.243903, 1.615774, 43.685058], [4.105403, 1.245726, 26.934305], [4.105403, 1.245726, 35.023842], [4.105403, 1.245726, 43.113379], [1.617597, 4.477274, 27.505984], [1.617597, 4.477274, 35.595521], [1.617597, 4.477274, 43.685058], [4.479097, 4.107226, 26.934305], [4.479097, 4.107226, 35.023842], [4.479097, 4.107226, 43.113379], [5.33884, 5.646908, 21.152992], [5.33884, 5.646908, 29.242529], [5.33884, 5.646908, 37.332066], [5.33884, 5.646908, 45.421603], [3.24566, 2.785408, 29.242529], [3.24566, 2.785408, 37.332066], [3.24566, 2.785408, 45.421603], [0.0, -0.0, 23.175376], [0.0, -0.0, 31.264913], [0.0, -0.0, 39.35445], [2.8615, 2.8615, 23.175376], [2.8615, 2.8615, 31.264913], [2.8615, 2.8615, 39.35445], [2.8615, 2.8615, -0.0], [0.0, -0.0, 27.220145], [0.0, -0.0, 35.309682], [0.0, -0.0, 43.399219], [2.8615, 2.8615, 27.220145], [2.8615, 2.8615, 35.309682], [2.8615, 2.8615, 43.399219], [2.892675, 5.571609, 25.19776], [2.892675, 5.571609, 33.287297], [2.892675, 5.571609, 41.376834], [5.691825, 2.710109, 25.19776], [5.691825, 2.710109, 33.287297], [5.691825, 2.710109, 41.376834], [2.830325, 0.151391, 21.152992], [2.830325, 0.151391, 29.242529], [2.830325, 0.151391, 37.332066], [2.830325, 0.151391, 45.421603], [0.031175, 3.012891, 29.242529], [0.031175, 3.012891, 37.332066], [0.031175, 3.012891, 45.421603]]}, "structure_after_relaxing_A": {"symbols": ["O", "O", "O", "O", "O", "O", "O", "O", "O", "O", "O", "O", "O", "O", "O", "O", "O", "O", "O", "O", "O", "O", "O", "O", "O", "O", "O", "O", "O", "O", "O", "O", "O", "Ti", "Ti", "Ti", "Ti", "Ti", "Ti", "Ti", "Ti", "Ti", "Ti", "Ti", "Pb", "Pb", "Pb", "Pb", "Pb", "Pb", "Pb", "Pb", "Pb", "Pb", "Pb", "O", "O", "O", "O", "O", "O", "O", "O", "O", "O", "O", "O", "O", "O", "O", "O", "O", "O", "O", "O", "O", "O", "O", "O", "O", "O", "O", "O", "O", "O", "O", "O", "O", "O", "O", "O", "O", "O", "O", "Sn", "Sn", "Sn", "Sn", "Sn", "Sn", "Sn", "Sn", "Sn", "Sn", "Sn", "Sn", "Sn", "Sr", "Sr", "Sr", "Sr", "Sr", "Sr", "Sr", "Sr", "Sr", "Sr", "Sr", "Sr", "Sr"], "cell": [[5.723, 0.0, 0.0], [0.0, 5.723, 0.0], [0.0, 0.0, 47.443987]], "positions": [[1.344851, 1.435308, 47.146969], [1.430482, 1.431003, 7.551487], [1.336343, 1.438556, 15.290861], [4.291982, 1.430497, 7.832507], [4.21483, 1.450764, 15.483855], [1.427485, 4.357863, 47.156473], [1.431018, 4.292503, 7.551487], [1.358985, 4.31342, 15.267279], [4.292518, 4.291997, 7.832507], [4.227308, 4.293318, 15.484697], [0.173107, -0.092129, 1.896845], [0.171567, 7.2e-05, 9.614996], [-0.034222, 0.03302, 17.318927], [2.663697, 2.704111, 1.942915], [2.689933, 2.861572, 9.614996], [2.635986, 2.886561, 17.319264], [1.432136, 1.346202, 3.985351], [1.430482, 1.431003, 11.678505], [1.32798, 1.442407, 19.361899], [4.291058, 1.336429, 3.727538], [4.291982, 1.430497, 11.397486], [4.196165, 1.452193, 19.140373], [1.435644, 4.211735, 3.960605], [1.431018, 4.292503, 11.678505], [1.377721, 4.353616, 19.378273], [4.27979, 4.205739, 3.704922], [4.292518, 4.291997, 11.397486], [4.207569, 4.326022, 19.163912], [5.556483, 5.616533, 5.765368], [5.551433, 5.722928, 13.460995], [3.028261, 2.771692, 5.766188], [3.033067, 2.861428, 13.460995], [2.93359, 2.825622, 21.15497], [-0.002407, 0.088807, -0.109751], [0.0, 0.0, 7.691997], [0.14778, -0.01919, 15.376552], [2.8615, 2.8615, 7.691997], [3.043419, 2.863684, 15.399221], [0.015104, 0.19606, 3.819635], [0.0, 0.0, 11.537996], [0.142703, -0.02555, 19.275265], [2.857527, 3.040946, 3.849932], [2.8615, 2.8615, 11.537996], [3.060029, 2.877326, 19.242363], [2.915226, 5.962049, 1.947537], [2.908386, 5.722773, 9.614996], [3.17535, 5.705039, 17.307085], [5.703001, 3.192754, 1.900577], [5.676114, 2.861273, 9.614996], [5.999693, 2.761849, 17.307021], [2.849598, 0.2213, 5.78914], [2.814614, 0.000227, 13.460995], [0.024642, 3.098371, 5.78067], [0.046886, 2.861727, 13.460995], [0.221088, 2.805429, 21.13272], [1.232705, 1.6247, 22.99547], [1.243903, 1.615774, 30.979074], [1.242096, 1.615115, 39.06625], [4.0937, 1.220438, 23.422268], [4.105403, 1.245726, 31.550752], [4.102569, 1.24473, 39.637775], [4.246566, 1.314469, 0.068987], [1.660472, 4.508236, 22.964664], [1.617597, 4.477274, 30.979074], [1.61605, 4.476686, 39.063559], [4.468746, 4.112419, 23.47303], [4.479097, 4.107226, 31.550752], [4.477091, 4.105901, 39.637128], [4.390932, 4.244253, 0.082049], [0.367143, 0.06783, 25.217448], [0.38416, 0.076092, 33.287297], [0.375851, 0.070692, 41.367882], [2.497346, 2.922846, 25.220679], [2.47734, 2.937592, 33.287297], [2.477837, 2.939208, 41.363917], [1.246176, 1.612322, 27.513059], [1.243903, 1.615774, 35.595521], [1.215864, 1.632507, 43.652583], [4.107855, 1.241002, 26.949887], [4.105403, 1.245726, 35.023842], [4.087608, 1.226317, 43.123624], [1.621277, 4.474272, 27.513555], [1.617597, 4.477274, 35.595521], [1.624823, 4.488576, 43.662775], [4.485455, 4.099483, 26.951717], [4.479097, 4.107226, 35.023842], [4.483282, 4.095982, 43.13899], [5.466345, 5.770647, 21.16168], [5.337871, 5.64415, 29.249857], [5.33884, 5.646908, 37.332066], [5.420359, 5.686242, 45.430966], [3.24939, 2.782169, 29.250775], [3.24566, 2.785408, 37.332066], [3.197882, 2.795654, 45.379698], [0.012928, -0.029472, 23.197313], [0.0, 0.0, 31.264913], [-0.002511, -0.000842, 39.3502], [2.877734, 2.853421, 23.207938], [2.8615, 2.8615, 31.264913], [2.860315, 2.860839, 39.347083], [2.852587, 2.906878, -0.069956], [-6.4e-05, -0.004755, 27.234232], [0.0, 0.0, 35.309682], [0.002846, -0.002459, 43.388475], [2.86746, 2.858331, 27.2359], [2.8615, 2.8615, 35.309682], [2.84564, 2.851716, 43.376035], [2.88991, 5.57452, 25.208438], [2.892675, 5.571609, 33.287297], [2.887806, 5.568056, 41.372665], [5.704316, 2.703423, 25.211895], [5.691825, 2.710109, 33.287297], [5.68708, 2.708771, 41.377509], [2.930606, 0.043952, 21.120359], [2.831773, 0.149905, 29.248252], [2.830325, 0.151391, 37.332066], [2.856809, 0.09259, 45.44342], [0.032077, 3.011153, 29.247128], [0.031175, 3.012891, 37.332066], [0.005653, 2.994056, 45.437042]]}}, "run_times": ["r²SCAN relaxation of a strained layer in the DFT code, 4 runs (20 atoms): 24 to 37 s each on 16 vCPUs (AMD EPYC).", "r²SCAN bands and permittivity of a strained layer in the DFT code, 2 runs (20 atoms): 63 s each on 16 vCPUs (AMD EPYC).", "r²SCAN, HSE06, dielectric-dependent hybrid and spin–orbit levels of a strained layer in the DFT code, 2 runs (20 atoms): 162 to 184 s each on 16 vCPUs (AMD EPYC, Intel Xeon).", "r²SCAN relaxation of the superlattice (120 atoms): 564 s on 16 vCPUs (Intel Xeon)."]}